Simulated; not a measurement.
{"material": "Hf0.5Zr0.5O2 with S on 3.12% of the anion sites, stress-free", "series": ["Hf0.5Zr0.5O2 with n S on anion sites, in a cell of 32 formula units, stress-free: the number n changes", "Fluorite oxides with 2 S on anion sites, in a cell of 32 formula units, stress-free: the host changes"], "method": "Plane-wave PAW DFT in our DFT code, with static nuclei, in a neutral periodic cell of 32 formula units, Hf16Zr16O62S2. Structures were searched with the learned potential PET-MAD, which also proposed the steps, and relaxed on r²SCAN+rVV10's forces at the k-point (¼, ¼, ¼). Values in r²SCAN, PBEsol and LDA are each relaxed again in that functional, on its own lattice, and HSE06's are single points on the r²SCAN+rVV10 structures. Energies, gaps and charges are taken on four k-points that include Γ, after a search for lower electronic states, which also tries spin in the main method, and in the others if the gap is narrow. A gap is between the last filled and the first empty level there, a defect's included. The smooth cutoff is centred at 570 eV, or 510 eV in HSE06. The cell's edges are free and its angles held, but for the monoclinic phase's own. The polar phase's long axis is a, its polar and spacer layers alternate along b, and its polar axis is c. Space groups are those of the pure oxides. Each phase was tested for a plateau by relaxing its atoms further, towards 0.001 eV/Å, and then its cell if they moved, and any fall of over 0.5 meV per formula unit was kept. The cations are in one fixed quasi-random arrangement. Coordinations are Hoppe's effective ones, with their weighted bond lengths. PET-MAD tried each compensating vacancy or guest anion on each site in turn, separately in each stress-free phase. The search for the tetragonal phase leans against forms in which Hf and Zr lose their eighth bond, and of two searches for a sevenfold phase, one that keeps it whole is preferred to one that half collapses. Two cells' levels are lined up by the mean electrostatic potential at their O atoms. There is no vibrational, surface or interface energy.", "known_errors": ["The checks against measurements give mean differences, for r²SCAN+rVV10 unless another method is named. Our marks were set beforehand. A value's is in brackets, and changes between compositions or stresses have to be within 50% of their size, with 80% going the right way.", "The polar phase's lattice constants, against measured ones of HfO2 with Ce, Y or Zr and of ZrO2: 0.6% off on 16 values (mark 1%). This met our marks.", "The HSE06 gap, against a film of Hf0.5Zr0.5O2: 6% too high on 1 value (mark 10%). This met our marks.", "The tetragonal phase's energy over the monoclinic's at 0 K, against the heats of that change in hot HfO2 and ZrO2: 28% too high on 2 values (mark 30%); the change is 98% off. This missed our marks.", "Whether the dopants with which one lab found a high remanent polarisation (Y, La, Sr, Ba, Nd, Sm and Er) favour polar over monoclinic HfO2, at 6.25%, more than those with a low one (Al, Ga, In, Mg, Co and Ni): 42 of 42 pairs go the right way. This met our marks. The order within either group wasn't tested.", "Which way HfO2's phases move with more Y, Sr, Ba, Mg or Ce, against experiment: 5 of 6 go the right way. This met our marks. The wrong one is Mg's.", "Other dopants weren't checked, nor the effects of vacancies or strain.", "VASP's r²SCAN+rVV10 differs by 6% on 23 energies (of 36 meV per formula unit on average).", "In undoped crystals, on 33 energies (of 47 meV per formula unit on average), the differences from the RPA are 6% for r²SCAN+rVV10, 33% for r²SCAN, 13% for PBEsol, 35% for LDA and 50% for HSE06.", "A doped cell's stress-free phases are searched twice, the second time harder. So a lower form may remain.", "Another quasi-random arrangement of the dopants changed 84 energies between phases by 24% on average, and 28 meV per formula unit at most."], "doubts": ["Some of these results are doubtful; see the notes after them."], "energy_over_the_polar_phase_meV_per_formula_unit": {"monoclinic (P2₁/c)": {"r²SCAN+rVV10": -47.3, "r²SCAN": -59.8, "PBEsol": -61.0, "LDA": -51.7, "HSE06": -68.7, "methods_agree_on_the_sign": "yes"}, "antipolar orthorhombic (Pbca)": {"r²SCAN+rVV10": -21.9, "r²SCAN": -19.6, "PBEsol": -20.5, "LDA": -21.6, "HSE06": -19.0, "methods_agree_on_the_sign": "yes"}, "tetragonal (P4₂/nmc)": {"r²SCAN+rVV10": 53.0, "r²SCAN": 46.3, "PBEsol": 47.6, "LDA": 46.9, "HSE06": 45.2, "methods_agree_on_the_sign": "yes"}, "non-polar orthorhombic (Pbcn)": {"r²SCAN+rVV10": 52.6, "r²SCAN": 10.6, "PBEsol": 53.1, "HSE06": -15.2, "methods_agree_on_the_sign": "no among these, but there is no value in LDA"}}, "lowest_of_these": {"r²SCAN+rVV10": "monoclinic", "r²SCAN": "monoclinic", "PBEsol": "monoclinic", "LDA": "monoclinic", "HSE06": "monoclinic"}, "changes": {"from": "Hf0.5Zr0.5O2, stress-free", "the monoclinic (P2₁/c) phase's energy over the polar phase's, in meV per formula unit": {"r²SCAN+rVV10": -8.4, "r²SCAN": -4.1, "PBEsol": -4.6, "LDA": -7.5, "HSE06": -3.1, "methods_agree_on_the_sign": "yes"}, "the antipolar orthorhombic (Pbca) phase's energy over the polar phase's, in meV per formula unit": {"r²SCAN+rVV10": -5.1, "r²SCAN": -6.6, "PBEsol": -6.5, "LDA": -5.7, "HSE06": -8.5, "methods_agree_on_the_sign": "yes"}, "the tetragonal (P4₂/nmc) phase's energy over the polar phase's, in meV per formula unit": {"r²SCAN+rVV10": -0.9, "r²SCAN": -10.1, "PBEsol": -2.9, "LDA": 7.7, "HSE06": -9.0, "methods_agree_on_the_sign": "no"}, "the non-polar orthorhombic (Pbcn) phase's energy over the polar phase's, in meV per formula unit": {"r²SCAN+rVV10": -35.7, "r²SCAN": -35.9, "PBEsol": -32.4, "HSE06": -34.7, "methods_agree_on_the_sign": "yes among these, but there is no value in LDA"}, "the polar phase's gap, in eV": {"r²SCAN+rVV10": -1.49, "r²SCAN": -1.49, "PBEsol": -1.4, "LDA": -1.48, "HSE06": -1.77, "methods_agree_on_the_sign": "yes"}, "the polar phase's last filled and first empty levels, in eV": {"HSE06": [1.66, -0.11]}}, "phases": {"polar orthorhombic (Pca2₁)": {"search": "PET-MAD relaxed 171 starts, of which 171 kept this phase, and r²SCAN+rVV10 refined 18.", "r²SCAN+rVV10": {"a_b_c_A": [5.28, 5.077, 5.075], "volume_per_cation_site_A3": 34.01, "by_element": {"Hf": {"coordination": 6.6, "bond_A": 2.14, "bader_charge_e": 2.71}, "Zr": {"coordination": 6.7, "bond_A": 2.155, "bader_charge_e": 2.68}, "O": {"coordination": 3.4, "bond_A": 2.143, "bader_charge_e": -1.35}, "S": {"coordination": 3.4, "bond_A": 2.479, "bader_charge_e": -1.15}}, "mean_anion_shifts_from_fluorite_A": {"tetragonal_along_a": 0.365, "polar_along_c": 0.327, "antipolar_along_c": 0.326}, "rms_shift_from_the_pure_phase_A": 0.14}, "r²SCAN": {"a_b_c_A": [5.294, 5.09, 5.093]}, "PBEsol": {"a_b_c_A": [5.271, 5.071, 5.067]}, "LDA": {"a_b_c_A": [5.227, 5.034, 5.022]}, "gap_eV": {"r²SCAN+rVV10": 3.09, "r²SCAN": 3.09, "PBEsol": 2.63, "LDA": 2.57, "HSE06": 3.95}, "lowest_sites_found": [{"what": "S", "bonded_sites": ["Hf", "Hf", "Zr"]}, {"what": "S", "bonded_sites": ["Hf", "Hf", "Zr"]}]}, "monoclinic (P2₁/c)": {"search": "PET-MAD relaxed 171 starts, of which 171 kept this phase, and r²SCAN+rVV10 refined 18.", "r²SCAN+rVV10": {"a_b_c_A": [5.229, 5.126, 5.263], "angles_deg": [90.0, 90.0, 98.8], "volume_per_cation_site_A3": 34.86, "by_element": {"Hf": {"coordination": 6.7, "bond_A": 2.136, "bader_charge_e": 2.72}, "Zr": {"coordination": 6.6, "bond_A": 2.152, "bader_charge_e": 2.66}, "O": {"coordination": 3.4, "bond_A": 2.14, "bader_charge_e": -1.35}, "S": {"coordination": 3.6, "bond_A": 2.526, "bader_charge_e": -1.14}}}, "r²SCAN": {"a_b_c_A": [5.263, 5.149, 5.266], "angles_deg": [90.0, 90.0, 99.0]}, "PBEsol": {"a_b_c_A": [5.236, 5.125, 5.252], "angles_deg": [90.0, 90.0, 99.2]}, "LDA": {"a_b_c_A": [5.182, 5.081, 5.216], "angles_deg": [90.0, 90.0, 99.1]}, "gap_eV": {"r²SCAN+rVV10": 3.02, "r²SCAN": 2.99, "PBEsol": 2.5, "LDA": 2.45, "HSE06": 3.86}, "last_filled_and_first_empty_levels'_shifts_from_the_polar_phase_eV": {"HSE06": [-0.03, -0.12]}, "lowest_sites_found": [{"what": "S", "bonded_sites": ["Zr", "Zr", "Zr"]}, {"what": "S", "bonded_sites": ["Hf", "Zr", "Zr"]}]}, "antipolar orthorhombic (Pbca)": {"search": "PET-MAD relaxed 171 starts, of which 171 kept this phase, and r²SCAN+rVV10 refined 18.", "r²SCAN+rVV10": {"a_b_c_A": [5.281, 5.04, 5.09], "volume_per_cation_site_A3": 33.87, "by_element": {"Hf": {"coordination": 6.7, "bond_A": 2.142, "bader_charge_e": 2.71}, "Zr": {"coordination": 6.7, "bond_A": 2.158, "bader_charge_e": 2.67}, "O": {"coordination": 3.4, "bond_A": 2.145, "bader_charge_e": -1.35}, "S": {"coordination": 3.6, "bond_A": 2.494, "bader_charge_e": -1.15}}}, "r²SCAN": {"a_b_c_A": [5.291, 5.054, 5.105]}, "PBEsol": {"a_b_c_A": [5.274, 5.032, 5.081]}, "LDA": {"a_b_c_A": [5.235, 4.993, 5.038]}, "gap_eV": {"r²SCAN+rVV10": 3.64, "r²SCAN": 3.65, "PBEsol": 3.15, "LDA": 3.09, "HSE06": 4.57}, "last_filled_and_first_empty_levels'_shifts_from_the_polar_phase_eV": {"HSE06": [-0.83, -0.21]}, "lowest_sites_found": [{"what": "S", "bonded_sites": ["Hf", "Hf", "Zr"]}, {"what": "S", "bonded_sites": ["Hf", "Zr", "Zr"]}]}, "tetragonal (P4₂/nmc)": {"search": "PET-MAD relaxed 315 starts, of which 190 kept this phase, and r²SCAN+rVV10 refined 18.", "r²SCAN+rVV10": {"a_b_c_A": [5.25, 5.126, 5.107], "volume_per_cation_site_A3": 34.36, "by_element": {"Hf": {"coordination": 6.3, "bond_A": 2.128, "bader_charge_e": 2.72}, "Zr": {"coordination": 6.2, "bond_A": 2.147, "bader_charge_e": 2.67}, "O": {"coordination": 3.2, "bond_A": 2.135, "bader_charge_e": -1.35}, "S": {"coordination": 3.9, "bond_A": 2.545, "bader_charge_e": -1.12}}, "rms_shift_from_the_pure_phase_A": 0.3, "share_of_Hf_and_Zr_with_eight_bonds_of_those_that_vacancies_allow": 0.62}, "r²SCAN": {"a_b_c_A": [5.293, 5.14, 5.123]}, "PBEsol": {"a_b_c_A": [5.231, 5.121, 5.1]}, "LDA": {"a_b_c_A": [5.167, 5.083, 5.061]}, "gap_eV": {"r²SCAN+rVV10": 3.36, "r²SCAN": 3.41, "PBEsol": 2.83, "LDA": 2.7, "HSE06": 4.24}, "last_filled_and_first_empty_levels'_shifts_from_the_polar_phase_eV": {"HSE06": [-0.25, 0.04]}, "lowest_sites_found": [{"what": "S", "bonded_sites": ["Hf", "Zr", "Zr", "Zr"]}, {"what": "S", "bonded_sites": ["Hf", "Zr", "Zr", "Zr"]}]}, "non-polar orthorhombic (Pbcn)": {"search": "PET-MAD relaxed 171 starts, of which 171 kept this phase, and r²SCAN+rVV10 refined 18.", "r²SCAN+rVV10": {"a_b_c_A": [5.698, 4.997, 5.225], "volume_per_cation_site_A3": 37.19, "by_element": {"Hf": {"coordination": 5.6, "bond_A": 2.084, "bader_charge_e": 2.71}, "Zr": {"coordination": 5.7, "bond_A": 2.102, "bader_charge_e": 2.69}, "O": {"coordination": 2.9, "bond_A": 2.091, "bader_charge_e": -1.36}, "S": {"coordination": 3.7, "bond_A": 2.531, "bader_charge_e": -1.18}}}, "r²SCAN": {"a_b_c_A": [5.745, 4.991, 5.249]}, "PBEsol": {"a_b_c_A": [5.7, 4.99, 5.219]}, "gap_eV": {"r²SCAN+rVV10": 3.61, "r²SCAN": 3.57, "PBEsol": 3.07, "HSE06": 4.47}, "last_filled_and_first_empty_levels'_shifts_from_the_polar_phase_eV": {"HSE06": [-0.36, 0.16]}, "lowest_sites_found": [{"what": "S", "bonded_sites": ["Hf", "Hf", "Zr"]}, {"what": "S", "bonded_sites": ["Hf", "Hf", "Zr"]}]}}, "r²SCAN+rVV10_structure_of_the_polar_phase": {"cell_A": [[10.559, 0.0, 0.0], [0.0, 10.155, 0.0], [0.0, 0.0, 10.151]], "fractional_positions": {"Hf": "0.0173 0.0081 0.9967; 0.0121 0.0555 0.5079; 0.9817 0.2473 0.7586; 0.0142 0.5098 0.5015; 0.9900 0.7354 0.2398; 0.2709 0.2433 0.4985; 0.2754 0.7124 0.5054; 0.4874 0.2399 0.2490; 0.4842 0.2393 0.7504; 0.5161 0.5078 0.0029; 0.5184 0.5017 0.5006; 0.4848 0.7404 0.2511; 0.7318 0.0081 0.7541; 0.7649 0.2391 0.0025; 0.7604 0.2438 0.5044; 0.7673 0.7416 0.0001", "Zr": "0.9828 0.2456 0.2459; 0.0159 0.5124 0.9949; 0.9801 0.7480 0.7450; 0.2376 0.0150 0.2371; 0.2324 0.0049 0.7461; 0.2673 0.2407 0.9951; 0.2361 0.5047 0.2479; 0.2332 0.5055 0.7532; 0.2671 0.7427 0.9982; 0.5171 0.0071 0.0004; 0.5136 0.0057 0.4988; 0.4846 0.7405 0.7554; 0.7363 0.0054 0.2521; 0.7350 0.5095 0.2482; 0.7339 0.5065 0.7540; 0.7503 0.7323 0.5044", "O": "0.1311 0.1470 0.1208; 0.1213 0.1598 0.3697; 0.1283 0.1660 0.6289; 0.1175 0.1473 0.8752; 0.0649 0.4137 0.1830; 0.1859 0.4135 0.4394; 0.0595 0.4168 0.6904; 0.1834 0.4118 0.9341; 0.1344 0.6434 0.1221; 0.1248 0.6409 0.3710; 0.1334 0.6406 0.6246; 0.1166 0.6489 0.8731; 0.0690 0.9093 0.1820; 0.0548 0.9305 0.7137; 0.1902 0.9173 0.9420; 0.3853 0.1076 0.1205; 0.3738 0.1113 0.3662; 0.3854 0.1102 0.6233; 0.3680 0.1038 0.8717; 0.3172 0.3361 0.1817; 0.4359 0.3375 0.4311; 0.3166 0.3387 0.6827; 0.4346 0.3400 0.9299; 0.3841 0.6061 0.1266; 0.3740 0.5946 0.3740; 0.3851 0.5964 0.6277; 0.3681 0.6021 0.8785; 0.3189 0.8399 0.1865; 0.4445 0.8238 0.4390; 0.3126 0.8244 0.7029; 0.4391 0.8355 0.9398; 0.6344 0.1438 0.1271; 0.6182 0.1449 0.3770; 0.6319 0.1411 0.6262; 0.6173 0.1446 0.8764; 0.5650 0.4116 0.1825; 0.6849 0.4105 0.4325; 0.5674 0.4042 0.6788; 0.6834 0.4087 0.9365; 0.6337 0.6467 0.1270; 0.6166 0.6389 0.3753; 0.6267 0.6384 0.6302; 0.6174 0.6424 0.8802; 0.5669 0.9108 0.1872; 0.6852 0.9095 0.4347; 0.5618 0.9116 0.6857; 0.6854 0.9116 0.9364; 0.8846 0.1036 0.1261; 0.8651 0.1126 0.3778; 0.8759 0.1116 0.6335; 0.8656 0.1055 0.8788; 0.8139 0.3383 0.1823; 0.9347 0.3374 0.4403; 0.8124 0.3376 0.6871; 0.9326 0.3394 0.9369; 0.8830 0.6039 0.1217; 0.8691 0.6028 0.3723; 0.8759 0.5985 0.6250; 0.8672 0.6076 0.8746; 0.8191 0.8360 0.1850; 0.8032 0.8326 0.6977; 0.9350 0.8367 0.9397", "S": "0.2119 0.9360 0.4731; 0.9568 0.8317 0.4650"}}, "notes_on_the_results": {"doubts": ["The cell that is listed as tetragonal is so only on average. It has distorted with the cell's own period, and only 62% of the Hf and Zr that could have eight bonds keep them. An undistorted tetragonal phase would lie higher.", "In LDA, the Pbcn phase relaxed to a structure nearer to the polar phase. It ended 0.12 Å rms from the pure polar phase, with 0 atoms over 0.7 Å from its sites, and 3% of the way to another variant of it."]}, "run_times": ["one phase's search with PET-MAD, and its r²SCAN+rVV10 relaxations in our DFT code, 10 runs (96 atoms): 878 to 4,667 s each on 8 vCPUs (AMD EPYC, Intel Xeon).", "tighter r²SCAN+rVV10 relaxations of the phases in our DFT code, 5 runs (96 atoms): 62 to 176 s each on 8 vCPUs (AMD EPYC, Intel Xeon).", "r²SCAN+rVV10 single points in our DFT code, with a search for lower electronic states and Bader charges (96 atoms): 5,124 s on 8 vCPUs (Intel Xeon).", "the phases, bands and saddle relaxed again in r²SCAN, in our DFT code, with steps from PET-MAD (96 atoms): 3,099 s on 8 vCPUs (Intel Xeon).", "tighter r²SCAN relaxations of the phases in our DFT code (96 atoms): 330 s on 8 vCPUs (Intel Xeon).", "r²SCAN single points in our DFT code, with a search for lower electronic states (96 atoms): 1,180 s on 8 vCPUs (Intel Xeon).", "the phases, bands and saddle relaxed again in PBEsol, in our DFT code, with steps from PET-MAD (96 atoms): 2,982 s on 8 vCPUs (Intel Xeon).", "tighter PBEsol relaxations of the phases in our DFT code (96 atoms): 194 s on 8 vCPUs (AMD EPYC).", "PBEsol single points in our DFT code, with a search for lower electronic states (96 atoms): 318 s on 8 vCPUs (Intel Xeon).", "the phases, bands and saddle relaxed again in LDA, in our DFT code, with steps from PET-MAD (96 atoms): 5,098 s on 8 vCPUs (Intel Xeon).", "tighter LDA relaxations of the phases in our DFT code (96 atoms): 164 s on 8 vCPUs (AMD EPYC).", "LDA single points in our DFT code, with a search for lower electronic states (96 atoms): 329 s on 8 vCPUs (Intel Xeon).", "HSE06 single points in our DFT code, with a search for lower electronic states (96 atoms): 3,151 s on 16 vCPUs (Intel Xeon)."]}